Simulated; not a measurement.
{"subject": "Diffusion of one O adatom on Zr(0001)", "series": ["Adatoms on Zr(0001), in which the adatom changes", "O adatoms on metals' close-packed faces, in which the substrate's metal changes"], "substrate": "The cell has Zr₆₄ and one adatom, in 12.74 × 12.74 Å at 60°, and is 22.8 Å high. It was cut from the hcp crystal (a = 3.185 Å in PBEsol, and r²SCAN+rVV10's c/a of 1.589), with close-packed rows along x, and its lowest 32 atoms are held. The clean slab was relaxed in each semilocal method, also from one random shake, which found nothing lower by over 0.02 eV. No other reconstruction was tried, whatever the real face does.", "method": {"PBEsol": "Plane-wave PAW in the DFT code, with a cutoff of 510 eV (the middle of a smooth one), 3 × 3 k-points centred on Γ, Gaussian smearing of 0.15 eV extrapolated to zero, and a dipole correction. Sites and saddles were run without spin, unless a test of each found a lower magnetic state. Each site and saddle is converged to 0.03 eV/Å on DFT's own forces, and each saddle's DFT curvature along its path is negative or nearly zero, unless a doubt says otherwise. Forces had an SCF tolerance of 1e-6 eV an atom, which is looser than the default. Each energy had the default, and the program's search for lower electronic states. In a magnetic slab that search keeps the order of the slab's moments.", "r²SCAN+rVV10": "Converged in the same way at its own lattice constant (+1.5%), with a cutoff of 570 eV. Its points began at PBEsol's, and it had no search of its own for other sites or paths.", "RPBE": "Converged in the same way at its own lattice constant (+2.4%), with a cutoff of 510 eV. Its points began at PBEsol's, and it had no search of its own for other sites or paths.", "search": "The learned potential PET-MAD-S v1.6.0 and then PET-OMAD-S v1.0.0, corrected to this case's 14 PBEsol points, proposed the structures. From 6 unlike places it found 2 sites and traced 2 paths between sites. Exchange with the surface's atoms isn't covered. Every energy here is DFT's, but which sites a saddle joins, and the stability of each point in other directions, rest on that corrected potential.", "left_out": "The energies have no zero-point or thermal part, and no spin–orbit coupling. The cell is neutral, and the surface has no defects but those named."}, "known_errors": ["Against 87 measured barriers on flat faces, mostly of metals, r²SCAN+rVV10's median error is 26% (0.08 eV), more often too high than too low, which misses our mark of 20%. Between cases that share an adatom or a substrate and differ by over 0.1 eV, it has the right order in 169 of 186 pairs, with a mean error of 47% of the mean difference. The measurements have errors too, and those of different laboratories sometimes differ severalfold. On the 67 that all three have, the median errors are 25% in r²SCAN+rVV10, 26% in PBEsol and 19% in RPBE.", "Against 26 measured adsorption energies of metal atoms, nearly all on metals, r²SCAN+rVV10's median error is 26% (0.53 eV; always guessing the measured median gives 15%), and it binds too strongly in 21. That misses our mark of 10%.", "A harder search from other starts, begun on another potential, was made for 24 random cases of this sort. It changed none of 31 barriers by over 0.03 eV, and 2 more had a value in only one of the searches. Rearranged structures are only met by chance, and it met one over 0.1 eV below the usual search's lowest in 1 of those cases. In one its lowest site was 1.6 eV (20%) higher.", "In 15 random cases on flat metals, two more layers with a finer k-mesh and more vacuum changed barriers by a mean of 0.01 eV (2% of their mean size) and at most 0.03 eV, and adsorption energies by a mean of 0.04 eV (1% or less of their mean size) and at most 0.14 eV. In 1 case the larger cell gave no barrier. In one more the two cells' lowest sites were unlike structures, 2.8 eV apart.", "In 11 random cases on flat metals, a wider cell changed barriers by a mean of 0.01 eV (3% of their mean size) and at most 0.07 eV, and adsorption energies by a mean of 0.04 eV (1% of their mean size) and at most 0.11 eV. In one more the two cells' lowest sites were unlike structures, 1.1 eV apart."], "meanings": "An adsorption energy is from the clean slab and the free atom, and is negative where the atom binds. A barrier for hopping is the highest saddle on the lowest route that was found from the adatom's lowest site to a copy of it, less that site's energy. A structure counts as rearranged, and not as a site, if an atom of the slab has left its place, or if the adatom lies over 2 Å below where it would touch the slab from above (by covalent radii).", "doubts": ["Some of these results are doubtful; see the notes after them."], "energies_eV": {"barrier for hopping, in the easiest direction": {"PBEsol": 0.83, "r²SCAN+rVV10": 0.838, "RPBE": 0.748}, "adsorption energy": {"PBEsol": -9.369, "r²SCAN+rVV10": -9.037, "RPBE": -8.477}}, "agreement_between_methods": ["The barrier for hopping spans 0.090 eV among these 3 methods, or 11% of their mean size.", "The adsorption energy spans 0.892 eV among these 3 methods, or 10% of their mean size.", "They agree on the sign of each energy that more than one of them gives."], "rates_per_second": {"about": "At 25, 100, 250 and 400 °C, for crossing one copy of that saddle from the site that its barrier counts from, by transition-state theory with no tunnelling or recrossing. Every method takes PBEsol's prefactors, which treat the adatom alone, on a held slab, as a quantum harmonic oscillator. The prefactors haven't been checked against measurements, and an error of 0.1 eV in a barrier changes a rate 49-fold at 25 °C and 5.6-fold at 400 °C.", "hopping, in the easiest direction": {"prefactor": "9.2e12, 9.0e12, 8.9e12, 8.9e12 (from vibrations of 11.9, 11.9 and 12.8 THz at the site, and 14.3 and 14.5 THz across the saddle)", "PBEsol": "8.6e-2, 5.6e1, 9.0e4, 5.4e6", "r²SCAN+rVV10": "6.3e-2, 4.3e1, 7.5e4, 4.7e6", "RPBE": "2.1e0, 7.1e2, 5.5e5, 2.2e7", "fastest_over_slowest": "33, 16, 7.4, 4.7"}}, "routes_in_PBEsol": {"barrier for hopping, in the easiest direction": "Routes of this height span the whole plane. On the corrected potential one of them has 2 moves, of 1.8 and 1.8 Å, and advances by (-1.6, -2.8) Å."}, "sites_and_saddles_in_PBEsol": {"lowest site": {"place": "an fcc hollow (above no atom of the second layer)", "nearest_neighbours_A": "3 Zr at 2.06", "height_over_the_clean_slab's_outermost_atom_A": 1.08, "most_displaced_atom_of_the_slab": "Zr, by 0.14 Å", "adatom's_Hirshfeld_moment_muB": 0.0, "change_in_the_work_function_eV": -0.07, "atoms_around_the_adatom_A": "O 0.00 0.00 0.00; Zr 0.00 -1.83 -0.94; Zr -1.58 0.91 -0.94; Zr 1.58 0.92 -0.95; Zr 3.22 -1.86 -1.14; Zr -3.22 -1.86 -1.14; Zr 0.00 3.72 -1.14; Zr 0.00 1.82 -3.46; Zr -1.57 -0.91 -3.46; Zr 1.57 -0.91 -3.46"}, "saddle of the hop": {"energy_over_the_lowest_site_eV": 0.83, "place": "a bridge", "nearest_neighbours_A": "2 Zr at 1.99", "height_over_the_clean_slab's_outermost_atom_A": 1.2, "most_displaced_atom_of_the_slab": "Zr, by 0.13 Å", "adatom's_Hirshfeld_moment_muB": 0.0, "change_in_the_work_function_eV": -0.03, "adatom's_rough_share_of_the_motion_along_the_path": 0.84, "atoms_around_the_adatom_A": "O 0.00 0.00 0.00; Zr 0.79 1.43 -1.14; Zr -0.84 -1.40 -1.14; Zr 2.27 -1.31 -1.12; Zr -2.47 1.42 -1.13; Zr 0.75 -0.43 -3.63"}, "other site 1": {"energy_over_the_lowest_site_eV": 0.342, "place": "an hcp hollow (above an atom of the second layer)", "nearest_neighbours_A": "1 Zr at 2.07, 2 Zr at 2.08", "height_over_the_clean_slab's_outermost_atom_A": 1.27, "most_displaced_atom_of_the_slab": "Zr, by 0.24 Å", "adatom's_Hirshfeld_moment_muB": 0.0, "change_in_the_work_function_eV": -0.08, "atoms_around_the_adatom_A": "O 0.00 0.00 0.00; Zr 1.56 -0.90 -1.03; Zr -1.56 -0.90 -1.03; Zr 0.00 1.80 -1.03; Zr 0.00 0.00 -3.63; Zr 0.00 -3.66 -1.35; Zr 3.17 1.84 -1.35; Zr -3.17 1.83 -1.35"}}, "clean_surface": {"work_function_eV": {"PBEsol": 4.28, "r²SCAN+rVV10": 4.06, "RPBE": 4.03}, "top_layer's_d_band_centre_from_the_Fermi_level_eV": {"PBEsol": {"Zr": 1.35}}, "largest_Hirshfeld_moment_of_an_atom_muB": {"PBEsol": 0.0, "r²SCAN+rVV10": 1.06, "RPBE": 0.62}}, "free_atom": {"moment_muB": {"PBEsol": 2.0, "r²SCAN+rVV10": 2.0, "RPBE": 2.0}}, "notes_on_the_results": {"doubts": ["For the lowest site, saddle of the hop and clean slab, the program warned in RPBE that it couldn't confirm the electronic state as the lowest.", "The clean slab is magnetic in r²SCAN+rVV10 (up to 1.06 μB on an atom) and RPBE (up to 0.62 μB on an atom), but not in PBEsol. That magnetism may be an error of the functional, which its values then carry."]}, "run_times": ["r²SCAN+rVV10 relaxation of a bulk metal in the DFT code (2 atoms): 15 s on 8 vCPUs (AMD EPYC).", "r²SCAN+rVV10 relaxation of a clean slab (64 atoms): 4,417 s on 16 vCPUs (AMD EPYC).", "PBEsol relaxation of a bulk metal in the DFT code (2 atoms): 10 s on 8 vCPUs (AMD EPYC).", "PBEsol relaxation of a clean slab, 2 runs (64 atoms): 70 to 541 s each on 16 vCPUs (AMD EPYC).", "search for sites and paths on the learned potential PET-MAD-S v1.6.0 (65 atoms): 68 s on 8 vCPUs (Intel Xeon).", "PBEsol single points that steer the search in the DFT code, 2 runs (65 atoms): 12 to 27 s each on one H100.", "search for sites and paths on the learned potential PET-OMAD-S v1.0.0, corrected to the DFT points so far, 2 runs (65 atoms): 87 to 106 s each on 8 vCPUs (AMD EPYC, Intel Xeon).", "PBEsol points that settle a minimum, and its search for lower states, in the DFT code, 2 runs (65 atoms): 36 to 41 s each on one H100.", "PBEsol points that settle a saddle, and its search for lower states, in the DFT code (65 atoms): 46 s on one H100.", "PBEsol single point of a clean slab, with the search for lower states, in the DFT code (64 atoms): 24 s on one H100.", "PBEsol states of a free atom in the DFT code (1 atoms): 16 s on 8 vCPUs (AMD EPYC).", "PBEsol single points for the adatom's vibrations in the DFT code, 2 runs (65 atoms): 21 to 30 s each on one H100.", "r²SCAN+rVV10 single point of a clean slab, with the search for lower states, in the DFT code (64 atoms): 46 s on one H100.", "r²SCAN+rVV10 states of a free atom in the DFT code (1 atoms): 51 s on 8 vCPUs (AMD EPYC).", "r²SCAN+rVV10 points that settle a minimum, and its search for lower states, in the DFT code (65 atoms): 120 s on one H100.", "r²SCAN+rVV10 points that settle a saddle, and its search for lower states, in the DFT code (65 atoms): 111 s on one H100.", "RPBE relaxation of a bulk metal in the DFT code (2 atoms): 9 s on 8 vCPUs (AMD EPYC).", "RPBE relaxation of a clean slab, 2 runs (64 atoms): 153 to 916 s each on 16 vCPUs (Intel Xeon).", "RPBE single point of a clean slab, with the search for lower states, in the DFT code (64 atoms): 42 s on one H100.", "RPBE states of a free atom in the DFT code (1 atoms): 16 s on 8 vCPUs (AMD EPYC).", "RPBE points that settle a minimum, and its search for lower states, in the DFT code (65 atoms): 55 s on one H100.", "RPBE points that settle a saddle, and its search for lower states, in the DFT code (65 atoms): 68 s on one H100."]}